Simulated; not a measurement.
{"formula": "MgNi(OH)2Cl2", "space_group": "P3m1", "property": "Bader charges", "method": {"name": "r²SCAN+U+rVV10 (U = 2.4 eV on Ni), with Bader's analysis of the density", "program": "our DFT code", "known_error": "In our tests on over 100 crystals, our DFT code's and VASP's mean charges of an element differed by 0.01 e in the median, and by about 0.3 e at most, in perchlorates, where our DFT code's match a calculation with all the electrons."}, "notes": ["Sites are numbered by element in the order of the structure's list, and are given only where an element's atoms differ by 0.05 e or more.", "A Bader charge is not an oxidation state: in a salt it's usually smaller, and in an alloy it also counts how the atoms share the space.", "Our own script averages the atoms' charges, and gives any maximum of the density on a bond between two like atoms of a non-metal or metalloid to those atoms.", "The remaining notes are on the crystal's structure and ground state.", "In our tests on oxides of divalent Mn or Ni, the gap in r²SCAN with a U was mostly too narrow, by up to 1.8 eV.", "r²SCAN+U+rVV10 can choose the wrong magnetic order, or give one to a crystal that really has none."], "caution": "The crystal's structure or ground state is in some doubt; see the notes after the results.", "values": {"mean_charges_e": {"Mg": 1.75, "Ni": 1.29, "O": -1.36, "H": 0.59, "Cl": -0.75}, "charges_of_unlike_sites_e": {"O1": -1.48, "O2": -1.24, "Cl1": -0.65, "Cl2": -0.86}, "mean_basin_volumes_Å3": {"Mg": 5.0, "Ni": 9.8, "O": 15.6, "H": 2.2, "Cl": 24.1}}, "structure": {"cell": {"a": 3.317, "c": 10.347}, "sites": [["Mg", "1a", 0, 0, 0], ["Ni", "1b", "1/3", "2/3", 0.4943], ["O", "1c", "2/3", "1/3", 0.0786], ["O", "1c", "2/3", "1/3", 0.5751], ["H", "1c", "2/3", "1/3", 0.1721], ["H", "1c", "2/3", "1/3", 0.6687], ["Cl", "1a", 0, 0, 0.3495], ["Cl", "1b", "1/3", "2/3", 0.843]], "relaxed_in": "r²SCAN+U+rVV10 (U = 2.4 eV on Ni)", "starting_structure": "a calculated one from the Open Quantum Materials Database"}, "ground_state": {"method": "r²SCAN+U+rVV10", "program": "our DFT code", "energy_above_hull_meV_per_atom": 40, "magnetic_order": "ferromagnetic", "kind_of_order_is_decided_in_this_method": false}, "notes_on_the_results": {"notes": ["The remaining notes are on the crystal's structure and ground state.", "The magnetic order is undecided, since the lowest states are too close to rank with confidence."]}, "run_times": {"this_property": ["Our DFT code, r²SCAN+U+rVV10 single point with Bader charges (8 atoms, 576 k-points, spin-polarised): 76 s on 4 vCPUs (Intel Xeon)."]}}